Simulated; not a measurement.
{"property": "migration barrier of a dopant or an impurity", "host": "LaAlO3", "host_structure": "rhombohedral", "guest": "Ga", "defect": "interstitial Ga", "charge": 1, "unpaired_electrons": 0, "choice_of_charge": "A rough first look in r²SCAN tried the charges +3 and +1. This one was taken as the lowest of those over part of the gap. It needn't be the stable one at a given Fermi level.", "definition": "The highest point of the lowest path that was found on which the guest can travel without end in at least one direction, counted from the defect's lowest form (a form is a relaxed local minimum), at a fixed charge and spin. As for diffusion in equilibrium, the path needn't pass through that form, though a guest that starts there has to get out of it first. The guest may take a host atom's site while that atom stays beside it (within 3.3 Å for the lowest form, unless the path has a lower one, and about 4.7 Å on the way, or 0.3 Å more in the larger cell). It leaves out the energy to form the defect, and any trapping at others.", "method": "Plane-wave PAW DFT in our DFT code, on the host's r²SCAN lattice, with the supercell fixed and all atoms free. Forms were relaxed from many starts and joined by climbing-image elastic bands, in r²SCAN at 420 eV, in 80 sites with one mean-value k-point. The search then went on from its low forms and hops in 270 sites with the Γ point. In all it took 68 relaxations and 42 bands in r²SCAN. r²SCAN's barrier is from single points on the deciding structures, at 520 eV with one mean-value k-point. HSE06's adds to each of those the change from r²SCAN to HSE06 in the 80-site cell, where both relaxed the forms and the bands. HSE06 had no search of its own. The barrier has no spin polarisation. Single points at 420 eV, with the searches' k-points, then tested the lowest form and the highest saddle against r²SCAN's triplet and, if that lay under 2.5 eV above, against a start with opposite spins. Warnings about magnetism can come from those. A charged cell has a uniform background, and no correction, which would nearly cancel in a barrier. There is no zero-point, thermal, spin–orbit or added dispersion term.", "known_errors": "Against measured barriers of interstitials, r²SCAN missed 13 in covalent semiconductors, mostly silicon, by 0.11 eV on average (at worst 0.75 too low); 5 of H, Li and He in TiO₂, SnO₂ and In₂O₃ by 0.42 eV on average (at worst 1.15 too low); and 10 loosely measured ones, most in nitrides, by 0.43 eV on average (at worst 1.15 too low). HSE06 did about as well. None was of a halogen or in HfO₂, ZrO₂ or Al₂O₃, and a measured barrier can include trapping or be along a harder direction. The search can miss a lower form or path. A second one, with other random starts and twice the effort, moved 3 of 97 barriers by over 0.1 eV. VASP, on the same structures, came within 0.02 eV of 18 r²SCAN barriers of closed-shell defects in hosts with a gap, on average, and 0.11 at worst.", "migration_barrier_eV": {"r2SCAN": 0.85, "HSE06": 0.81}, "r2SCAN_barrier_is_for_travel": "in all three dimensions, to within about 0.05 eV", "directions": {"about": "These are r²SCAN's as relaxed, and those by extent count from form A. Directions and planes are in the conventional cell, and stand for their equivalents, which together may span more dimensions than one path does. All but the lowest had a lighter search, and so are upper bounds.", "r2SCAN_barriers_by_extent_of_travel_eV": {"along [1 2 -1]": 0.85, "in all three dimensions": 0.87}}, "path": {"about": "Structures and energies here are r²SCAN's as relaxed, before the final single points, and energies count from form A. A letter stands for all of a form's copies by symmetry, and a hop may be taken either way. Up to five of the lowest forms are listed, with those on the path. Other atoms than those named may lie well off their sites.", "forms": {"A": {"r2SCAN_energy_eV": 0.0, "is": "Ga between the sites. Nearest to the guest are 4 O at 1.97 to 2.07 Å."}, "B": {"r2SCAN_energy_eV": 0.83, "is": "Ga between the sites. Nearest to the guest are 3 O at 1.88 to 1.92 Å and 1 Al at 2.29 Å."}, "C": {"r2SCAN_energy_eV": 0.86, "is": "Ga between the sites. Nearest to the guest are 3 O at 1.90 Å and 1 Al at 2.28 Å."}}, "hops": [{"hop": 1, "between": ["A", "A"], "largest_moves": "Ga by 0.8 Å", "r2SCAN_energies_along_it_eV": [0.0, 0.18, 0.49, 0.19, 0.0]}, {"hop": 2, "between": ["A", "A"], "largest_moves": "Ga by 2.0 Å and La by 1.4 Å", "r2SCAN_energies_along_it_eV": [0.0, 0.06, 0.54, 0.85, 0.83, 0.83, 0.54, 0.12, 0.0], "is_the_highest": true}], "a_sequence_of_hops_that_repeats": [1, 2], "at_the_highest_saddle": "Nearest to the guest are 3 O at 1.85 to 1.99 Å and 1 Al at 2.30 Å."}, "r2SCAN_as_relaxed_by_sites_in_the_supercell_eV": {"80": 1.03, "270": 0.85, "80, for the larger cell's form and saddle": 1.06}, "structures": {"about": "The cells are the host's r²SCAN ones. The atoms are those within 4.5 Å of the guest, in Å from it, as r²SCAN relaxed them. The saddle needn't lie beside the lowest form.", "space_group": "R-3c (167)", "conventional_cell_ang": [[5.368, 0.0, 0.0], [-2.684, 4.649, 0.0], [0.0, 0.0, 13.11]], "supercell_ang": [[-8.052, -4.649, 13.11], [-8.052, 4.649, -13.11], [0.0, -9.297, -13.11]], "lowest_form": ["Ga 0.00 0.00 0.00", "O -0.50 -1.17 -1.51", "O -0.34 1.81 0.78", "O -1.83 -0.46 0.71", "O 1.09 1.05 -1.42", "La 1.78 -0.97 1.41", "Al -1.65 -2.15 -0.26", "La -1.87 1.21 -1.57", "Al -1.64 1.02 1.96", "Al 1.08 -0.55 -2.48", "Al 1.07 2.58 -0.26", "O -0.14 -2.73 0.86", "O -0.27 0.05 3.00", "O 2.33 -1.46 -1.26", "O 2.48 1.80 0.87", "O -0.34 3.25 -1.39", "O -0.17 0.37 -3.61", "O -2.94 1.95 0.89", "O -3.11 -1.54 -1.34", "La -1.57 -2.11 3.03", "La 1.10 -3.65 -1.31", "O 2.48 0.34 3.19", "O 3.95 -0.54 0.81", "La 1.09 2.51 3.04", "La 3.76 0.97 -1.32", "O 1.22 -2.27 3.25", "O 2.62 -3.10 0.93", "O -1.46 -3.69 -1.29", "O -2.83 -2.97 0.92", "O 0.97 -2.09 -3.53", "O -1.46 2.48 3.10", "O -2.99 0.27 3.00", "O 2.53 0.11 -3.46", "O 0.99 4.09 0.82", "O 2.36 3.39 -1.35", "Al 1.07 -3.79 1.98", "Al 1.08 -0.56 4.26", "La -4.32 -0.55 0.84", "La -1.62 -2.11 -3.55", "Al 3.88 -2.17 -0.30", "La -1.61 4.10 0.85", "Al 3.88 1.05 1.99", "La 1.08 2.56 -3.54"], "highest_saddle": ["Ga 0.00 0.00 0.00", "O -0.37 1.79 -0.30", "O -1.70 -0.79 -0.05", "O -0.12 0.21 1.97", "Al -1.78 0.95 1.10", "La 2.08 -1.26 -0.33", "O 0.12 -1.68 -2.32", "O 2.57 1.36 -0.20", "O 1.31 0.79 -2.50", "Al 1.35 2.29 -1.33", "La -1.41 0.76 -2.51", "Al -1.34 -2.38 -1.33", "O -0.10 -3.23 -0.17", "O 1.33 -2.32 1.86", "La 1.33 2.33 1.97", "O -3.02 1.45 -0.05", "La -1.39 -2.37 1.98", "Al 1.34 -0.83 3.03", "O 2.77 -0.11 2.02", "O -1.56 2.45 1.97", "O -2.72 0.01 2.24", "Al 1.32 -0.82 -3.50", "O -2.56 -1.47 -2.47", "O 1.39 3.77 -0.14", "O 0.12 3.19 -2.47", "O 2.93 -1.53 -2.51", "La -1.44 3.93 -0.20", "Al 4.04 0.78 0.89", "O -2.79 -3.14 -0.34", "La -4.14 -0.81 -0.22", "Al 1.30 -3.98 0.90", "O -0.13 -1.56 4.00", "O 2.71 -3.42 -0.40", "O 4.31 -0.90 -0.17", "O 1.36 0.68 4.18"]}, "warnings_in_any_run_including_those_set_aside": {"cutoff_below_recommended": "The cutoff of 420 eV is below the recommended 500 eV.", "neb_end_point": "The last end point has a residual force of 0.0737 eV/Å, so the barrier from this end point is underestimated.", "lost_moment": "An atom or the cell lost its initial magnetic moment."}, "run_times": ["a first look at one charge, with several r²SCAN relaxations side by side, in our DFT code (81 atoms): 180 s on 16 vCPUs (AMD EPYC).", "a stretch of the search, which is many r²SCAN relaxations and elastic bands, in our DFT code, 2 runs (81 to 271 atoms): 4,398 to 5,408 s each on 16 vCPUs (AMD EPYC).", "r²SCAN single point, in our DFT code, 2 runs (81 atoms): 17 s each on 16 vCPUs (AMD EPYC).", "r²SCAN single point, at the higher cutoff and on the finer mesh, in our DFT code, 4 runs (271 atoms): 84 to 134 s each on 16 vCPUs (AMD EPYC).", "relaxations in r²SCAN and then in HSE06, in our DFT code (81 atoms): 134 s on 16 vCPUs (AMD EPYC).", "elastic bands in r²SCAN and then in HSE06, with their ends' relaxations, in our DFT code, 3 runs (81 atoms): 343 to 596 s each on 16 vCPUs (AMD EPYC).", "HSE06 single point, in our DFT code (81 atoms): 52 s on 16 vCPUs (AMD EPYC).", "r²SCAN single points that test a closed shell against spin-polarised states, in our DFT code (271 atoms): 432 s on 16 vCPUs (AMD EPYC).", "r²SCAN and HSE06 single points that test a closed shell against spin-polarised states, in our DFT code, 2 runs (81 atoms): 249 to 361 s each on 16 vCPUs (AMD EPYC)."]}